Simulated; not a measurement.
{"what": "The passage of one Ag atom through monolayer 1H-MoSe₂ with O in place of one Se of the upper face.", "series": ["Metals through monolayer 1H-MoSe₂ with O in place of one Se of the upper face (the metal changes)", "Ag through openings in monolayer 1H-MoSe₂ (the opening changes)", "Ag through sheets with O in place of one chalcogen of the upper face (the sheet changes)"], "method": "Plane-wave PAW DFT in our DFT code, with a smooth cutoff about 540 eV, Gaussian smearing of 0.01 eV, a dipole correction and a search for lower electronic states at each minimum and top. Structures, and every value that names no other method, are from r²SCAN+rVV10 on Γ alone, at its own lattice constant. The values of HSE06+rVV10, rev-vdW-DF2, RPBE are single points at those structures, and not their own minima or saddles. HSE06's rVV10 has our DFT code's own fitted damping. RPBE has no dispersion. Each value under energies includes the change that r²SCAN+rVV10 gave on a Γ-centred 3×3 k-mesh. The periodic cell is neutral, with one guest, and the sheet free-standing, with no substrate, metal film or field. Energies are static, with no zero-point or thermal terms, and with collinear spin and no spin–orbit coupling.", "search": "The learned potential PET-MAD-S 1.6 proposed the structures: it dropped the atom on up to ten spots of each face (or of one, where they're alike) and put it at 16 random places in the sheet, all within 2.5 Å of the defect's middle, and relaxed 12 ways through, of which 2 had their minima relaxed in DFT. The minima and tops given here were then relaxed in r²SCAN+rVV10, with every atom free and the cell fixed, the tops by a climbing elastic band. The atom was also dropped into the widest channel in r²SCAN+rVV10 itself. The path is the lowest over all those hops, which may be joined through copies by symmetry. Hops that looked far lower than the highest weren't climbed. No path was tried on which the atom stays behind in place of one of the sheet's, so a lower route may exist. The landings and the path were chosen on the coarser k-mesh. In choosing the deepest minimum, one more within 0.15 eV of the lowest was also compared on the finer one.", "lab_check": "The barriers are unchecked, as we found no measured one for a metal's passage through a known opening. Against related measurements, mostly on supported sheets or bulk crystals, r²SCAN+rVV10 missed two of our marks. Taking a top under the free atom's energy plus 0.3 eV as passable, it gave 4 of 5 reported outcomes (3 of them inferred with DFT's help), but not the only one that was blocked, Au at bilayer silica. For K on graphene it gave a binding 46% (0.46 eV) stronger, and a height just over 7% lower, than those on graphite, against marks of 25% and 7%. It met our marks on 6 bond lengths in graphene's holes (1.2% off on average; 4 are EXAFS fits of N-doped carbon powders) and on adatoms' sites and magnetism (5 of 6 right, but not Co's site).", "known_errors": "The search can miss a lower path or minimum. A second one, with other random starts and twice the effort, moved 5 of 58 random cases' barriers by over 0.1 eV: one down by 0.4 eV (53%), and four up by 8 to 14%. Another learned potential led DFT to a barrier over 0.1 eV lower in 2 of 27 (by 4 to 5%), and to such a deeper minimum in 1 of 28 (by 7% of its binding). Cells about twice as large moved 10 barriers by 0.05 eV on average (1.5% of their mean, but 45% of the smallest), and their binding energies by up to 7%, though the cases that depend most on the k-mesh weren't among them. In 4 cases VASP, on the same structures, differed by up to 0.02 eV in the barrier (at most 8%) and up to 0.13 eV in the binding energy (29% of that one).", "definitions": "A minimum counts if the guest has pulled none of the sheet's atoms from its place and lies within 3.3 Å of the defect's axis, or else only where no other was found. A landing is the lowest such one that an atom dropped from that side relaxed into, which can lie within the sheet, or at which the proposed paths stopped at over 2.2 Å from the middle on that side, if the way from there has the same top. A barrier is the path's top over that landing, so it leaves out the energy to get away again afterwards. The binding energy is the free atom's and the empty sheet's, less that of the deepest minimum that counts, which needn't lie on the path. A height is over the sheet's middle plane, as that lies about the atom. The solid metal is fcc Ag.", "empty_sheet": {"cell": "Mo27Se53O1", "unstrained_lattice_constant_A": 3.304, "faces_are_alike": false, "widest_straight_channel_radius_to_the_nuclei_A": 1.83, "cell_moment_muB": {"r²SCAN+rVV10": 0.0, "HSE06+rVV10": 0.0, "rev-vdW-DF2": 0.0, "RPBE": 0.0}, "highest_filled_and_lowest_empty_level_from_the_upper_vacuum_eV": {"r²SCAN+rVV10": [-5.63, -4.09], "HSE06+rVV10": [-5.86, -3.95]}, "about": "This is the lowest form that was found from starts near the plain cut. One whose atoms have hopped to other sites could be lower.", "largest_move_as_the_opening_relaxed_A": 0.25}, "free_atom_moment_muB": {"r²SCAN+rVV10": 1.0, "HSE06+rVV10": 1.0, "rev-vdW-DF2": 1.0, "RPBE": 1.0}, "energies": {"barrier_from_above_eV": {"r²SCAN+rVV10": 3.92, "HSE06+rVV10": 3.57, "rev-vdW-DF2": 4.0, "RPBE": 4.44}, "barrier_from_below_eV": {"r²SCAN+rVV10": 3.8, "HSE06+rVV10": 3.48, "rev-vdW-DF2": 3.93, "RPBE": 4.49}, "binding_energy_eV": {"r²SCAN+rVV10": 0.95, "HSE06+rVV10": 0.8, "rev-vdW-DF2": 0.74, "RPBE": 0.1}, "top_over_the_free_atom_eV": {"r²SCAN+rVV10": 2.97, "HSE06+rVV10": 2.77, "rev-vdW-DF2": 3.26, "RPBE": 4.34}, "deepest_minimum_over_the_solid_metal_eV": {"r²SCAN+rVV10": 2.21}, "top_over_the_solid_metal_eV": {"r²SCAN+rVV10": 6.14}, "deepest_minimum_over_an_adatom_on_the_perfect_sheet_eV": {"r²SCAN+rVV10": -0.11, "HSE06+rVV10": -0.07, "rev-vdW-DF2": -0.04, "RPBE": 0.06}, "top_over_an_adatom_on_the_perfect_sheet_eV": {"r²SCAN+rVV10": 3.82, "HSE06+rVV10": 3.5, "rev-vdW-DF2": 3.96, "RPBE": 4.5}}, "agreement": {"barrier_from_above": "The 4 functionals span 0.87 eV (22% of r²SCAN+rVV10's value), and agree on the sign.", "binding_energy": "The 4 functionals span 0.85 eV (89% of r²SCAN+rVV10's value), and agree on the sign.", "top_over_the_free_atom": "The 4 functionals span 1.57 eV (53% of r²SCAN+rVV10's value), and agree on the sign."}, "rates": {"about": "log₁₀ of the passages a second of an atom at the upper landing, by Arrhenius's law with an assumed, and not calculated, attempt frequency of 10¹³ per second. It leaves out getting away on the far side, and the atom's leaving by easier ways.", "at_100_C": {"r²SCAN+rVV10": -39.9, "HSE06+rVV10": -35.2, "rev-vdW-DF2": -41.0, "RPBE": -47.0, "spread_in_decades": 11.8}, "at_400_C": {"r²SCAN+rVV10": -16.3, "HSE06+rVV10": -13.7, "rev-vdW-DF2": -16.9, "RPBE": -20.2, "spread_in_decades": 6.5}}, "landing_from_above": {"height_A": 3.29, "nearest_neighbours_A": {"O": [2.42], "Se": [2.89, 2.9]}, "guest_hirshfeld_moment_muB": 0.44, "guest_bader_charge_e": 0.29, "largest_move_of_a_sheet_atom_A": 0.03, "cell_moment_muB": {"r²SCAN+rVV10": 1.0, "HSE06+rVV10": 1.0, "rev-vdW-DF2": 1.0, "RPBE": 1.0}, "highest_filled_and_lowest_empty_level_from_the_upper_vacuum_eV": {"r²SCAN+rVV10": [-4.43, -4.03], "HSE06+rVV10": [-4.47, -3.88]}}, "landing_from_below": {"height_A": -3.74, "nearest_neighbours_A": {"Se": [2.8, 2.81, 2.83]}, "guest_hirshfeld_moment_muB": 0.44, "guest_bader_charge_e": 0.19, "largest_move_of_a_sheet_atom_A": 0.04, "cell_moment_muB": {"r²SCAN+rVV10": 1.0, "HSE06+rVV10": 1.0, "rev-vdW-DF2": 1.0, "RPBE": 1.0}, "highest_filled_and_lowest_empty_level_from_the_upper_vacuum_eV": {"r²SCAN+rVV10": [-4.52, -4.1], "HSE06+rVV10": [-4.6, -3.97]}}, "top_of_the_path": {"height_A": -0.24, "nearest_neighbours_A": {"Se": [2.44, 2.51, 2.62], "Mo": [2.53, 2.66, 2.96, 3.06]}, "guest_hirshfeld_moment_muB": 0.03, "guest_bader_charge_e": 0.07, "sheet_bonds_opened": ["Mo–Se from 2.54 to 4.26 Å", "Mo–Se from 2.52 to 4.54 Å"], "sheet_bonds_made": ["Mo–Se from 4.05 to 2.64 Å", "Mo–Se from 4.08 to 2.61 Å"], "largest_move_of_a_sheet_atom_A": 1.55, "cell_moment_muB": {"r²SCAN+rVV10": 1.0, "HSE06+rVV10": 1.0, "rev-vdW-DF2": 1.0, "RPBE": 1.0}, "highest_filled_and_lowest_empty_level_from_the_upper_vacuum_eV": {"r²SCAN+rVV10": [-5.15, -4.63], "HSE06+rVV10": [-5.5, -4.51]}, "energy_of_bending_the_sheet_alone_eV": 5.62}, "path": {"about": "From above to below, in r²SCAN+rVV10, without the finer mesh. Energies count from the landing from above, and the images' include the smearing's entropy.", "steps": [{"minimum_eV": 0.0, "height_A": 3.29, "nearest_neighbours_A": {"O": [2.42], "Se": [2.89, 2.9]}}, {"hop": "not climbed, as it looked far lower than the highest"}, {"minimum_eV": 0.01, "height_A": 3.3, "nearest_neighbours_A": {"O": [2.38], "Se": [2.96, 2.96], "Mo": [3.44]}}, {"hop": "climbed", "top_eV": 3.88, "images_height_A": [3.3, 2.52, 1.75, 0.65, -0.24, -1.25, -2.69, -3.79, -3.71], "images_eV": [0.01, 1.51, 3.22, 3.66, 3.88, 3.86, 1.59, 0.18, 0.17], "images_cell_moment_muB": [1.0, 1.0, 1.0, 1.0, 1.0, 1.0, 1.0, 1.0, 1.0]}, {"minimum_eV": 0.17, "height_A": -3.71, "nearest_neighbours_A": {"Se": [2.79, 2.79, 2.82]}}, {"hop": "not climbed, as it looked far lower than the highest"}, {"minimum_eV": 0.13, "height_A": -3.74, "nearest_neighbours_A": {"Se": [2.8, 2.81, 2.83]}}], "crosses_this_far_from_the_axis_A": 2.8, "higher_paths_tops_eV": [3.92]}, "structures": {"about": "Cartesian positions in Å, from r²SCAN+rVV10, of the guest and of 24 of the sheet's atoms about its way.", "cell": [[14.866, 8.583, 0.0], [-14.866, 8.583, 0.0], [0.0, 0.0, 17.0]], "empty": ["Mo 3.28 -1.89 -0.03", "Mo 1.55 0.89 -0.09", "Se 3.20 0.01 1.62", "Se 3.30 0.01 -1.68", "Mo -1.55 0.89 -0.10", "O 0.00 0.00 0.93", "Se 0.00 0.00 -1.90", "Se -1.61 2.77 1.62", "Se -1.66 2.85 -1.68", "Se 1.61 2.77 1.62", "Se 1.66 2.85 -1.68", "Mo -1.63 -4.75 0.00", "Se 0.00 -5.70 1.67", "Se 0.00 -5.73 -1.65", "Mo -3.28 -1.90 -0.03", "Se -1.59 -2.78 1.62", "Se -1.64 -2.86 -1.68", "Mo 1.63 -4.75 0.00", "Mo 0.00 -1.78 -0.10", "Se 1.59 -2.78 1.62", "Se 1.64 -2.86 -1.68", "Se -4.92 -2.84 1.66", "Se -3.20 0.01 1.62", "Se -3.30 0.01 -1.68"], "landing_from_above": ["Ag -0.78 -0.46 3.19", "Mo 3.28 -1.89 -0.03", "Mo 1.55 0.90 -0.10", "Se 3.20 0.01 1.62", "Se 3.30 0.01 -1.69", "Mo -1.55 0.90 -0.11", "O 0.00 0.00 0.95", "Se 0.00 0.00 -1.90", "Se -1.60 2.76 1.62", "Se -1.66 2.85 -1.69", "Se 1.61 2.76 1.62", "Se 1.66 2.85 -1.69", "Mo -1.63 -4.76 -0.01", "Se 0.00 -5.71 1.67", "Se 0.00 -5.73 -1.65", "Mo -3.28 -1.89 -0.01", "Se -1.58 -2.77 1.64", "Se -1.64 -2.87 -1.69", "Mo 1.63 -4.75 0.00", "Mo 0.00 -1.79 -0.11", "Se 1.59 -2.77 1.62", "Se 1.64 -2.87 -1.69", "Se -4.92 -2.84 1.67", "Se -3.18 0.01 1.64", "Se -3.31 0.01 -1.68"], "landing_from_below": ["Ag -1.82 -1.05 -3.83", "Mo 3.28 -1.89 -0.03", "Mo 1.55 0.90 -0.08", "Se 3.21 0.01 1.63", "Se 3.30 0.02 -1.68", "Mo -1.55 0.89 -0.12", "O 0.00 0.00 0.91", "Se 0.01 0.01 -1.94", "Se -1.61 2.76 1.61", "Se -1.66 2.86 -1.70", "Se 1.61 2.77 1.63", "Se 1.67 2.85 -1.68", "Mo -1.64 -4.76 0.01", "Se 0.00 -5.70 1.68", "Se 0.00 -5.74 -1.65", "Mo -3.28 -1.89 -0.04", "Se -1.59 -2.77 1.61", "Se -1.64 -2.87 -1.70", "Mo 1.63 -4.75 0.00", "Mo 0.00 -1.79 -0.12", "Se 1.59 -2.77 1.61", "Se 1.65 -2.87 -1.70", "Se -4.91 -2.84 1.65", "Se -3.20 0.01 1.61", "Se -3.31 0.02 -1.70"], "top_of_the_path": ["Ag -0.42 -2.79 -0.33", "Mo 3.57 -2.10 0.02", "Mo 1.59 1.48 -0.14", "Se 3.11 0.01 1.55", "Se 3.23 0.00 -1.63", "Mo -1.47 0.99 -0.10", "O 0.18 0.39 0.93", "Se 0.12 0.29 -1.96", "Se -1.58 2.84 1.61", "Se -1.65 2.93 -1.69", "Se 1.61 3.07 1.71", "Se 1.69 3.22 -1.83", "Mo -1.92 -4.97 -0.06", "Se -0.08 -5.72 1.61", "Se -0.05 -5.77 -1.64", "Mo -3.37 -2.04 -0.09", "Se -1.91 -3.09 1.67", "Se -2.15 -3.21 -2.00", "Mo 1.69 -4.84 0.00", "Mo 1.31 -0.95 -0.13", "Se 1.68 -2.81 1.62", "Se 1.80 -2.89 -1.71", "Se -5.01 -2.92 1.64", "Se -3.09 -0.09 1.56", "Se -3.20 -0.05 -1.67"]}, "run_times": ["relaxation with r²SCAN+rVV10 in our DFT code (3 atoms): 7 s on 8 vCPUs (AMD EPYC).", "starting structures, relaxed by the learned potential PET-MAD-S 1.6 (81 atoms): 52 s on 4 vCPUs (AMD EPYC).", "r²SCAN+rVV10 relaxations in our DFT code, with searches for lower electronic states, 14 runs (81 to 82 atoms): 172 to 631 s each on 16 vCPUs (AMD EPYC).", "a search for resting places and paths, by the learned potential PET-MAD-S 1.6 (82 atoms): 843 s on 8 vCPUs (Intel Xeon).", "r²SCAN+rVV10 climbing elastic band in our DFT code, with a search for lower electronic states at its top, 2 runs (82 atoms): 2,731 to 3,713 s each on 16 vCPUs (AMD EPYC).", "single points in our DFT code, with searches for lower electronic states, by r²SCAN+rVV10, rev-vdW-DF2, RPBE, 6 runs (1 to 82 atoms): 50 to 1,920 s each on 16 vCPUs (AMD EPYC, AMD EPYC 9755).", "HSE06+rVV10 single point in our DFT code, started from r²SCAN+rVV10's, with searches for lower electronic states, 5 runs (1 to 82 atoms): 18 to 94 s each on one H200.", "single points in our DFT code, with searches for lower electronic states, by r²SCAN+rVV10 (81 atoms): 327 s on 16 vCPUs (AMD EPYC).", "r²SCAN+rVV10 relaxation of the solid metal in our DFT code (1 atoms): 17 s on 8 vCPUs (AMD EPYC)."]}